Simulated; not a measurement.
{"series": "The Ru vacancy on Ru2Al3 (Os2Al3 type)", "what_changes": "the face", "about": "These values are gathered from the members' own records, and the series may have further members that aren't given here. A pair of members is compared in the methods that have both. The methods disagree on it if two put it in opposite orders, each by more than any stated margin, and it's otherwise too close to tell if one is within that margin. Signs are counted likewise. A percentage is null where the mean size is within the margin. Agreement between methods doesn't show that they're right.", "quantities": [{"quantity": "its migration barrier in the easiest direction, in eV", "methods_and_checks": ["Plane-wave DFT, on the structures of each member's meta-GGA, which began from a learned potential's search. PBEsol and RPBE are single points. A migration barrier is the highest saddle of the lowest route found on which the defect advances without end, over the lowest form that has the same atoms, which needn't lie on that route. The faces are bare and relaxed, and are ideal cuts unless a note says otherwise. A plane's energy here is the mean of an ideal cut's two sides, so a single face of another plane can be lower. This method missed its lab check. The main method differed from 11 measured barriers of a metal's own adatom, on faces of Al, Cu, Ir, Rh and W, by 22% on average (9 too high), and gave no value for 1 more. Our limit for passing is 20%. Vacancies, formation energies and compounds' faces are unchecked."], "members": [{"member": "(001)", "note": "Its cell has 112 sites.", "r²SCAN": 3.12, "PBEsol": 3.07, "RPBE": 2.82}, {"member": "(101)"}, {"member": "(103)"}, {"member": "(110)", "note": "Its cell has 125 sites. In r²SCAN the Al adatom on (110) forms for under 0.15 eV, so in equilibrium this face wouldn't stay as it was cut.", "r²SCAN": 1.88, "PBEsol": 1.83, "RPBE": 1.7}, {"member": "(112)", "note": "Its cell has 92 sites. In r²SCAN the Al adatom on (112) forms for under 0.15 eV, so in equilibrium this face wouldn't stay as it was cut. In r²SCAN the Ru vacancy on (112) forms for under 0.15 eV, so in equilibrium this face wouldn't stay as it was cut.", "r²SCAN": 2.21, "PBEsol": 2.14, "RPBE": 2.02}]}, {"quantity": "its activation energy in the easiest direction, with its effective formation from the bulk at the exact composition, in eV", "methods_and_checks": ["Plane-wave DFT, on the structures of each member's meta-GGA, which began from a learned potential's search. PBEsol and RPBE are single points. A migration barrier is the highest saddle of the lowest route found on which the defect advances without end, over the lowest form that has the same atoms, which needn't lie on that route. The faces are bare and relaxed, and are ideal cuts unless a note says otherwise. A plane's energy here is the mean of an ideal cut's two sides, so a single face of another plane can be lower. This method missed its lab check. The main method differed from 11 measured barriers of a metal's own adatom, on faces of Al, Cu, Ir, Rh and W, by 22% on average (9 too high), and gave no value for 1 more. Our limit for passing is 20%. Vacancies, formation energies and compounds' faces are unchecked."], "members": [{"member": "(001)", "note": "Its cell has 112 sites. Among the single defects, which set the chemical potentials: The search found other magnetic states, lower by up to 0.53 eV in r²SCAN, 0.19 eV in PBEsol and 0.26 eV in RPBE. Their energies are used, but their structures weren't relaxed again. r²SCAN tends to overstate metals' magnetism.", "r²SCAN": 4.71, "PBEsol": 4.61, "RPBE": 4.21}, {"member": "(101)"}, {"member": "(103)"}, {"member": "(110)", "note": "Its cell has 125 sites. In r²SCAN the Al adatom on (110) forms for under 0.15 eV, so in equilibrium this face wouldn't stay as it was cut. Among the single defects, which set the chemical potentials: The search found other magnetic states, lower by up to 0.53 eV in r²SCAN, 0.19 eV in PBEsol and 0.26 eV in RPBE. Their energies are used, but their structures weren't relaxed again. r²SCAN tends to overstate metals' magnetism.", "r²SCAN": 2.37, "PBEsol": 2.26, "RPBE": 2.18}]}]}